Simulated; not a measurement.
{"formula": "TiSn3O8", "space_group": "Immm", "property": "electric field gradients and quadrupole couplings", "method": {"name": "r²SCAN", "program": "dft", "known_error": "In our tests on 74 crystals, 83 quadrupole couplings of various elements lay typically 10% from the measured ones, and within 25% four times in five, though small ones can be far off."}, "notes": ["The gradients are for atoms at rest. Vzz is the tensor's principal value of largest size. A coupling is the size of eQVzz/h, for the isotope's tabulated quadrupole moment Q (Stone, IAEA, INDC(NDS)-0833, 2021). A site's number counts its element's sites in the structure's order.", "Spin–orbit coupling is left out, which can move the gradients at and beside Sn. In our tests it moved some heavy elements' by next to nothing, and Bi's in Bi₂Se₃ by over half.", "The remaining notes are on the crystal's structure and ground state.", "The gap in r²SCAN is typically 20 to 30% too narrow, by our tests."], "structure": {"cell": {"a": 6.291, "b": 6.669, "c": 6.681}, "sites": [["Ti", "2a", 0, 0, 0], ["Sn", "2b", 0, 0.5, 0.5], ["Sn", "4f", 0.2492, 0.5, 0], ["O", "4g", 0, 0.2997, 0], ["O", "4h", 0, 0.1964, 0.5], ["O", "8m", 0.2392, 0, 0.1906]], "relaxed_in": "r²SCAN", "starting_structure": "an ordered model of a disordered alloy, made by putting other elements into a structure from the Materials Project or the Crystallography Open Database and relaxing it with the learned potential PET-OMat"}, "values": {"sites": {"Ti": {"Vzz_1e21_V_per_m2": -2.68, "asymmetry": 0.59, "Vzz_axis": "along a", "isotope": "49Ti", "quadrupole_coupling_size_MHz": 16.0, "highest_NQR_line_MHz": 3.31}, "Sn1": {"Vzz_1e21_V_per_m2": 7.06, "asymmetry": 0.31}, "Sn2": {"Vzz_1e21_V_per_m2": -4.75, "asymmetry": 0.67}, "O1": {"Vzz_1e21_V_per_m2": -8.15, "asymmetry": 0.2, "isotope": "17O", "quadrupole_coupling_size_MHz": 5.05, "highest_NQR_line_MHz": 1.5}, "O2": {"Vzz_1e21_V_per_m2": -10.7, "asymmetry": 0.24, "isotope": "17O", "quadrupole_coupling_size_MHz": 6.62, "highest_NQR_line_MHz": 1.96}, "O3": {"Vzz_1e21_V_per_m2": -7.32, "asymmetry": 0.51, "isotope": "17O", "quadrupole_coupling_size_MHz": 4.53, "highest_NQR_line_MHz": 1.3}}}, "ground_state": {"method": "r²SCAN", "program": "dft", "energy_above_hull_meV_per_atom": 28, "magnetic_order": "none"}, "run_times": {"this_property": ["r²SCAN single point with electric field gradients (12 atoms, 256 k-points): 7 s on 4 vCPUs (AMD EPYC)."]}}